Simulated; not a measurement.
{"formula": "Ba2TaMoO6", "space_group": "Fm-3m", "property": "magnetic ordering temperature, exchange couplings and magnons", "method": {"name": "r²SCAN linear response, with a classical Monte Carlo", "program": "The DFT code and UppASD 6.0.2", "known_error": "On insulators it came within a fifth of the measured ordering temperature for 10 of 16 in our first test, but within a quarter for only 3 of 11 in a second, where it gave 0.5 to 5 times the measured one."}, "notes": ["These values belong to the calculated collinear order, which may well not be the real one, and another order would have others.", "The spins are turned slightly, with all the electrons free to relax, and the energy is mapped on E = −Σ J e·e over pairs of unit vectors, so a positive J favours parallel spins.", "The response is on a k-mesh of 108 points, with 212 empty bands and a smearing of 0.05 eV.", "The response leaves out the U with which the crystal was relaxed.", "The model leaves out anisotropy, which can hold a collinear order against a small gain.", "The Curie–Weiss temperature is much rougher than an ordering temperature, and can have the wrong sign where couplings compete.", "A coupling's neighbours are the number of such pairs that an atom of its first site has, on average.", "With the same couplings, quantum spins S would have mean-field and Curie–Weiss temperatures (S + 1)/S times as large as these classical ones.", "The values leave out spin–orbit coupling.", "The remaining notes are on the crystal's structure and ground state.", "The gap in r²SCAN+U may be too narrow, but a U on Mo or W can also open a gap in a crystal that is really a metal.", "r²SCAN+U can choose the wrong magnetic order, or give one to a crystal that really has none."], "caution": "Some of these results are doubtful; see the notes after them.", "structure": {"cell": {"a": 8.233}, "sites": [["Ba", "8c", 0.25, 0.25, 0.25], ["Ta", "4a", 0, 0, 0], ["Mo", "4b", 0.5, 0.5, 0.5], ["O", "24e", 0.242, 0, 0]], "relaxed_in": "r²SCAN+U (U = 2.7 eV on Mo)", "starting_structure": "a calculated one from the Alexandria database"}, "values": {"neel_temperature_K": null, "mean_field_temperature_K": null, "curie_weiss_temperature_K": -648, "model_keeps_the_order": false, "magnon_bandwidth_meV": null, "mean_spins_with_what_they_induce_μB": {"Mo": 2.83}, "chief_couplings": [{"pair": "Mo–Mo", "distance_Å": 5.82, "neighbours": 4, "spins": "parallel", "J_meV": -24.9}, {"pair": "Mo–Mo", "distance_Å": 5.82, "neighbours": 8, "spins": "opposed", "J_meV": -10.0}, {"pair": "Mo–Mo", "distance_Å": 8.23, "neighbours": 4, "spins": "parallel", "J_meV": 2.9}, {"pair": "Mo–Mo", "distance_Å": 8.23, "neighbours": 2, "spins": "parallel", "J_meV": 1.2}, {"pair": "Mo–Mo", "distance_Å": 10.08, "neighbours": 16, "spins": "opposed", "J_meV": -0.23}, {"pair": "Mo–Mo", "distance_Å": 10.08, "neighbours": 8, "spins": "parallel", "J_meV": -0.07}, {"pair": "Mo–Mo", "distance_Å": 11.64, "neighbours": 4, "spins": "parallel", "J_meV": 1.3}, {"pair": "Mo–Mo", "distance_Å": 11.64, "neighbours": 8, "spins": "parallel", "J_meV": 0.2}]}, "ground_state": {"method": "r²SCAN+U", "program": "dft", "energy_above_hull_meV_per_atom": 0, "magnetic_order": "antiferromagnetic"}, "notes_on_the_results": {"notes": ["In this calculation it is an insulator.", "All of one atom's couplings add up to: Mo −3.65 meV. In such a sum each counts as positive where it favours this order. The model fades them out between 7 and 14 Å, and each sum is of the faded ones, though the chief couplings are given whole. Couplings that aren't listed change these sums markedly. Pairs that the crystal's symmetry relates have different couplings in this order, which no Heisenberg model on a rigid lattice would give. The couplings are therefore averaged, and then add up to: Mo +75.2 meV. In the model, parallel spins lie 121 meV per spin above this order, with the structure held.", "This order isn't quite stable in the model, but cooling it in UppASD finds nothing that is lower by a thousandth of its energy. That is for the averaged couplings. With those that were calculated, a small turn lowers this order's energy markedly, so a canted state or another order may lie lower.", "In a classical Monte Carlo (UppASD) it orders at 150 K, against 291 K in mean field. Couplings that oppose this order cancel 45% of those that favour it. The Monte Carlo's figure is sensitive to errors in that share.", "Magnons, by UppASD's linear spin-wave theory without anisotropy: their band is 92 meV wide, and long waves travel at 58 km/s in the fastest direction. The long waves' speed in the slowest direction couldn't be settled.", "Since the couplings that were calculated leave this order far from stable, neither its ordering temperatures nor its magnons count as values.", "The remaining notes are on the crystal's structure and ground state.", "The lowest calculated mixture of competing phases rests on the fitted energy of Mo, with which that metal's compounds are usually off by 0.1 eV for each of its atoms, and seldom by over 0.3. Alloys and other metal-rich compounds of Mo are left out in r²SCAN+U, and one of them might lower the mixture."]}, "run_times": {"this_property": ["r²SCAN single point (20 atoms, 64 k-points, spin-polarised, light settings): 14 s on 4 vCPUs (AMD EPYC).", "r²SCAN single point with exchange couplings (20 atoms, 108 k-points, spin-polarised): 2.3 min on 16 vCPUs (AMD EPYC).", "UppASD, classical Heisenberg Monte Carlo temperature scan with the model's ground state and spin waves (2 spins and 78 couplings per cell, supercells of some thousands of spins): 32 s on 16 vCPUs (AMD EPYC).", "Together these used 47 vCPU-minutes."]}}